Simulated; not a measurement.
{"step": "MoHCp(CO)3* → MoCp(CO)3* + H*", "covered_by": "(Cp)*, 3 in the cell, or 1.7 a nm²", "abbreviations": {"Cp": "cyclopentadienyl, C5H5"}, "face": "Mo(110)", "about": "Part of a network of reactions for the thermal atomic layer deposition of Mo on itself. The slab was cut from the crystal at rev-vdW-DF2's lattice (a = 3.149 Å), and is 6.7 Å thick, with its lowest 50% of atoms held. In rev-vdW-DF2's tests of this slab with Cl, CO and an adatom, a finer k-mesh than the energies' moved an energy of adsorption by up to 0.03 eV (1.5%), a wider cell (where the site was the same) by 0.02 eV (0.8%), and more held layers by 0.02 eV (0.9%), where the percentages are of those energies' mean size. ", "method": "Plane-wave PAW DFT in our DFT code. rev-vdW-DF2 made the structures and vibrations, from starts that learned potentials proposed, and r²SCAN+rVV10, optB88-vdW and RPBE are single points on those structures. optB88-vdW is close kin to rev-vdW-DF2, so their agreement shows little. RPBE has no dispersion, so it binds large fragments too weakly, to the slab and to each other. A star marks what is adsorbed. Energies are electronic, with no zero-point energy unless they say so. PET-MAD ran with D3 dispersion. The slab is Mo100, with its lowest 50 atoms held, in a cell of 1.75 nm² by 25 Å, with a dipole correction. Its k-mesh is 2×2 shifted for structures and 3×3 for energies, which are extrapolated from a Gaussian smearing of 0.2 eV. Each energy had a search for lower electronic states. rev-vdW-DF2's also tested for a magnet, and the other methods have spin only where it found one. In a bond or a structure the slab's atoms are marked (s) and the layer's (l), and z is from the slab's highest atom under the layer alone. Atoms count as bonded within 1.22 times the sum of their covalent radii plus 0.1 Å, and hollows of different stacking aren't told apart. Wavenumbers are with the slab held still, so by the reduced mass the stretch of a bond to one of its atoms is too low, by up to about half where that atom is much the lighter. The layer is held still too, so the stretch of a heavy atom's bond to one of its light atoms can be several times too low. The layer's copies are spectators, and whatever the equation names is added to them. Every structure has that same count, which stay whole on the slab but are arranged anew, and its energy is taken against the layer alone, as its own search arranged it, which needn't be the lowest way. What is added can squeeze the spectators into the rest of a small cell, which can cost more than on a wide face at this coverage. Only a metal atom that is added, bare or in a complex, may bond to spectators, and not if one of its ligands is their like. Any other bond to one counts as another species, and so as another step. Whether such a layer would form, or last at a process's temperature, isn't tested here. Each reactant and product is at its lowest found, in a cell of its own with the whole layer. But MoHCp(CO)3* was sought by landing the free molecule, so a lower form may lie behind a barrier. A path may pass through such a form, and the values still count from the given one.", "the_layer_alone_in_rev-vdW-DF2": {"copies_by_their_bonds": {"C to 1 Mo; C to 2 Mo (×4)": 3}}, "search": "The learned potential PET-MAD began 18 scans and 40 guesses with the bonds half made, tried tops in 64 further arrangements of the spectators, and refined the lowest. DFT tried 3 of its lowest paths, and a lower one may exist. Moves between sites, of the spectators too, are taken to be faster than the step.", "known_errors": ["Against 15 barriers of small molecules on Ru, Rh, Ir and NiAl, derived from measurements (three are those of functionals that match molecular beams, one of them RPBE), the mean absolute error was 0.41 eV (46% of the mean size) in rev-vdW-DF2, 0.50 (55%) in r²SCAN+rVV10, 0.35 (39%) in optB88-vdW and 0.16 (18%) in RPBE. On average rev-vdW-DF2 put the 7 from the gas 0.56 eV (77%) too low, the 5 splittings on the surface 0.29 eV (31%) too low and the 3 recombinations 0.28 eV (22%) too high. In rev-vdW-DF2, 29 differences between them of over 0.2 eV (0.87 on average) were 58% off, and 86% had the right sign. So rev-vdW-DF2 missed our pass mark (0.2 eV and 25%, with differences under 50% off and 85% right in sign). RPBE met it. Trends between faces are barely tested. No measured case had a halogen, a precursor or a large ligand, or was on Mo or a silicide.", "In all 26 whole reactions that were checked against tabulated enthalpies (of metal halides, carbonyls and RuO₄), all four methods put the way from the gaseous precursor to the film too far uphill, by a mean 1.6 to 1.9 eV a molecule (47% to 57% of the mean size). Their spread doesn't show this error, and how it's shared among the steps is unknown.", "That check is of clean faces. Among spectators only two values were checked, water's binding among O on Ru and CO's barrier to burning among O on Rh (with 0.44 of a layer, against the measured 0.5), and the mean absolute error was 0.18 eV (20% of the mean size) in rev-vdW-DF2, 0.33 (37%) in r²SCAN+rVV10, 0.18 (21%) in optB88-vdW and 0.27 (30%) in RPBE. These are too few for a pass.", "A lower arrangement may exist. A fragment that is no step's reactant has seldom had such a start.", "Of 161 random states and tops on covered faces, a search twice as long from another seed found one lower by over 0.1 eV for 29 (18%), by 1.12 eV at most, and only a higher one for 25. It found one for 1 of the 2 that had none.", "In 14 random cases with no spin in the narrower cells, VASP's r²SCAN+rVV10 gave the saddles' heights over their two ends within 0.008 eV of this program's on average (1.0% of their mean size), and 0.04 eV at worst."], "outcome": "The top is a saddle that was converged on DFT's forces, with a negative curvature along its mode. DFT relaxations from its two sides gave the structures before and after it. Those could stop at 0.05 eV/Å, so either may be a shelf and no true minimum.", "top_above_the_reactants_eV": {"covered": {"rev-vdW-DF2": 0.0, "r²SCAN+rVV10": 0.0, "optB88-vdW": 0.0, "RPBE": 0.0, "range": "0.00 eV, of values near zero (0.00 eV without RPBE)"}}, "top_above_the_free_molecule_eV": {"covered": {"rev-vdW-DF2": -5.63, "r²SCAN+rVV10": -6.2, "optB88-vdW": -5.43, "RPBE": -2.77, "range": "3.43 eV, 68% of their mean size (0.77 eV without RPBE)", "signs": "agree"}, "clean": {"rev-vdW-DF2": -5.47, "r²SCAN+rVV10": -5.97, "optB88-vdW": -5.22, "RPBE": -2.88}}, "rise_of_the_top_from_the_clean_face_eV": {"rev-vdW-DF2": -0.16, "r²SCAN+rVV10": -0.22, "optB88-vdW": -0.2, "RPBE": 0.12, "range": "0.34 eV, 194% of their mean size (0.06 eV without RPBE)", "signs": "differ, but only by RPBE's"}, "entrance": "PET-MAD pressed the molecule through the layer onto the slab and lifted it off in several ways, and DFT relaxed only the highest point of the lowest one or two, with the height of its centre held and springs that keep its bonds from stretching far, which can raise it. A point whose layer then moved by over 0.8 Å is passed over, so the easiest way in may be lower. It lay 4.8 Å from the slab, and at -0.34 eV against the free molecule in rev-vdW-DF2. So no clear barrier over the gas was seen, but the potential may hide one further in.", "rates": {"about": "By transition-state theory, at kT/h over the highest in free energy of the top and the two sides, with no tunnelling, diffusion or count of equivalent paths. Where two fragments meet, a constant is per site, and is to be multiplied by both coverages. The adsorbate's atoms vibrate harmonically on a rigid slab, with imaginary modes and those under 50 cm⁻¹ raised to that, which understates the entropy of what is loosely bound. They leave out the layer's own vibrations and the entropy of its arrangements. The products apart have no energy here, so no rise to them is counted.", "°C": [200, 300, 400], "forward": {"rev-vdW-DF2_zero_point_change_to_the_top_eV": -0.03, "rev-vdW-DF2_prefactor_over_the_top_at_300_°C_per_s": "5.9e+12", "log10_rate_constant_per_s": {"rev-vdW-DF2": [13.0, 13.0, 13.0], "r²SCAN+rVV10": [13.0, 13.1, 13.0], "optB88-vdW": [13.0, 13.0, 13.0], "RPBE": [13.0, 13.0, 13.0], "range": [0.0, 0.1, 0.0], "range_without_RPBE": [0.0, 0.1, 0.0]}}, "from_the_gas": {"about": "Of an ideal gas that is trapped at every collision, and then either leaves or takes this step, on 15 sites a nm². It assumes a free way to where the path begins, which may be a ready hole in the layer, so the real chance may be orders of magnitude lower.", "collisions_per_site_and_s_at_10_Pa": [5100.0, 4700.0, 4300.0], "log10_chance_per_collision_if_the_way_in_is_free": {"rev-vdW-DF2": [0.0, 0.0, 0.0], "r²SCAN+rVV10": [0.0, 0.0, 0.0], "optB88-vdW": [0.0, 0.0, 0.0], "RPBE": [0.0, 0.0, 0.0], "range": [0.0, 0.0, 0.0], "range_without_RPBE": [0.0, 0.0, 0.0]}}}, "in_rev-vdW-DF2": {"apart": {"MoHCp(CO)3*": "Mo to 3 Mo; C to 3 Mo (×2); O to 2 Mo (×2); C to 2 Mo; O to 1 Mo; H to 1 Mo", "H*": "H to 3 Mo"}, "along_the_path": {"before": {"eV_against_the_top_on_the_structures_mesh": 0.0, "parting_Mo1–H18_Å": 1.94, "bonded": "Mo to 3 Mo; C to 3 Mo (×2); O to 2 Mo (×2); C to 2 Mo; O to 1 Mo; H to 1 Mo"}, "top": {"eV_against_the_top_on_the_structures_mesh": 0.0, "parting_Mo1–H18_Å": 2.04, "bonded": "Mo to 3 Mo; C to 3 Mo (×2); O to 2 Mo (×2); C to 2 Mo; O to 1 Mo; H to 1 Mo"}, "after": {"eV_against_the_top_on_the_structures_mesh": -1.1, "parting_Mo1–H18_Å": 3.82, "bonded": "Mo to 3 Mo; C to 3 Mo (×3); O to 2 Mo (×2); O to 1 Mo; H to 3 Mo"}}, "at_the_top": {"bonds_to_the_slab_Å": {"Mo1–Mo(s)": [2.84, 2.9, 2.92], "C12–Mo(s)": [2.14, 2.21, 2.39], "O13–Mo(s)": [2.18, 2.26], "C14–Mo(s)": [2.07, 2.28], "O15–Mo(s)": [2.21], "C16–Mo(s)": [2.17, 2.28, 2.3], "O17–Mo(s)": [2.14, 2.37], "H18–Mo(s)": [1.84]}, "own_bonds_Å": {"Mo1–C2": 2.33, "Mo1–C4": 2.36, "C2–C4": 1.43, "Mo1–C6": 2.36, "C4–C6": 1.42, "Mo1–C8": 2.32, "C6–C8": 1.43, "Mo1–C10": 2.31, "C2–C10": 1.43, "C8–C10": 1.43, "Mo1–C12": 2.07, "C12–O13": 1.36, "Mo1–C14": 2.18, "C14–O15": 1.27, "Mo1–C16": 2.05, "C16–O17": 1.36, "Mo1–H18": 2.04}, "bader_charge_e": -2.98, "bader_charges_e": {"Mo1": 1.3, "C2": -0.12, "C4": -0.11, "C6": -0.12, "C8": -0.12, "C10": -0.12, "C12": -0.26, "O13": -1.09, "C14": 0.1, "O15": -1.13, "C16": -0.26, "O17": -1.1}, "work_function_eV": {"the_layer_alone": 3.71, "with_it": 3.59}, "wavenumbers_cm-1": "215i 48 68 71 116 143 155 195 208 244 286 296 308 336 348 360 363 373 388 407 445 460 497 531 590 595 618 708 790 803 819 821 824 884 896 992 999 1039 1046 1050 1058 1108 1243 1330 1346 1349 1409 1412 1416 3132 3136 3146 3150 3158", "to_the_nearest_spectators_Å": ["O17–H(l) 2.23", "O13–C(l) 3.07", "O13–H(l) 3.24"], "structure_Å": "Mo1 0.00 0.00 2.32; C2 1.11 0.70 4.24; H3 1.92 1.42 4.16; C4 -0.27 1.02 4.44; H5 -0.70 2.01 4.52; C6 -1.00 -0.20 4.45; H7 -2.08 -0.30 4.54; C8 -0.08 -1.28 4.26; H9 -0.32 -2.33 4.20; C10 1.23 -0.72 4.14; H11 2.15 -1.27 3.98; C12 0.04 -1.83 1.35; O13 0.42 -3.08 1.72; C14 -1.17 1.72 1.66; O15 -2.28 2.16 2.08; C16 1.69 0.65 1.36; O17 3.01 0.69 1.66; H18 -1.94 -0.39 1.83; Mo(s) -1.66 -0.76 0.05; Mo(s) 1.13 -0.78 -0.17; Mo(s) 0.19 1.85 0.10; Mo(s) -0.73 -3.29 -0.12; Mo(s) 2.05 -3.42 0.19; Mo(s) -2.60 1.96 -0.10; Mo(s) 2.93 1.88 -0.11; Mo(s) 3.81 -0.71 -0.08; H(l) 5.10 1.02 2.38; C(l) 2.83 -4.97 1.96; H(l) -1.96 -5.07 2.66"}}, "doubts": ["Some of these results are doubtful; see the notes after them."], "notes_on_the_results": {"doubts": ["In rev-vdW-DF2 1 of 5 starts of MoHCp(CO)3* didn't stay as they were. The lowest of those became MoCp(CO)3* + H*, 1.11 eV below the given state, which may be short-lived.", "On PET-MAD 13 of 56 starts of MoHCp(CO)3* broke up, so it may split where it reaches the slab, as most of those starts put it in a ready hole in the layer. Its state is only the lowest that stayed whole."]}, "run_times": ["a search for a fragment's layers with the learned potential PET-MAD (190 atoms): 2,971 s on 16 vCPUs (AMD EPYC).", "anneals by molecular dynamics, and relaxations with a learned potential, and not DFT (130 atoms): 124 s on one shared H100.", "relaxations with a learned potential, and not DFT (130 atoms): 2 s on one shared H100.", "rev-vdW-DF2 relaxation of a slab in our DFT code, 4 runs (130 atoms): 155 to 189 s each on 16 vCPUs (AMD EPYC).", "rev-vdW-DF2 single point on a slab in our DFT code, with a search for lower electronic states, 2 runs (130 atoms): 88 to 773 s each on 16 vCPUs (AMD EPYC).", "a search for a fragment's poses with the learned potential PET-MAD (118 atoms): 1,747 s on 16 vCPUs (AMD EPYC).", "a search for a step's saddles with the learned potential PET-MAD, 2 runs (118 to 148 atoms): 792 to 2,360 s each on 16 vCPUs (AMD EPYC, Intel Xeon).", "a search for a fragment's poses among spectators with the learned potential PET-MAD (148 atoms): 2,162 s on 16 vCPUs (Intel Xeon).", "rev-vdW-DF2 search for a saddle and its ends in our DFT code, with the learned potential PET-MAD choosing the steps (148 atoms): 3,235 s on 16 vCPUs (Intel Xeon).", "r²SCAN+rVV10 single point on a slab in our DFT code, with a search for lower electronic states, 2 runs (130 to 148 atoms): 260 to 528 s each on 16 vCPUs (AMD EPYC, Intel Xeon).", "optB88-vdW single point on a slab in our DFT code, with a search for lower electronic states, 2 runs (130 to 148 atoms): 120 to 355 s each on 16 vCPUs (AMD EPYC, Intel Xeon).", "RPBE single point on a slab in our DFT code, with a search for lower electronic states, 2 runs (130 to 148 atoms): 71 to 120 s each on 16 vCPUs (AMD EPYC).", "a run of our DFT code that needed more memory (148 atoms): 300 s on 16 vCPUs (AMD EPYC).", "rev-vdW-DF2 single point on a slab in our DFT code, with a search for lower electronic states (148 atoms): 408 s on 32 vCPUs (AMD EPYC).", "rev-vdW-DF2 force constants of an adsorbate by finite differences in our DFT code, 3 runs (148 atoms): 1,327 to 2,783 s each on 16 vCPUs (AMD EPYC, Intel Xeon)."]}